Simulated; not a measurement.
{"formula": "Ca2AgAu3Zn4", "space_group": "P-4m2", "property": "Bader charges", "method": {"name": "r²SCAN, with Bader's analysis of the density", "program": "our DFT code", "known_error": "In our tests on over 100 crystals, our DFT code's and VASP's mean charges of an element differed by 0.01 e in the median, and by about 0.3 e at most, in perchlorates, where our DFT code's match a calculation with all the electrons."}, "notes": ["Sites are numbered by element in the order of the structure's list, and are given only where an element's atoms differ by 0.05 e or more.", "A Bader charge is not an oxidation state: in a salt it's usually smaller, and in an alloy it also counts how the atoms share the space.", "Our own script averages the atoms' charges, and gives any maximum of the density on a bond between two like atoms of a non-metal or metalloid to those atoms.", "Electrons between the atoms, as in an electride, count as an atom's unless the density has a maximum there.", "The values leave out spin–orbit coupling."], "values": {"mean_charges_e": {"Ca": 1.46, "Ag": -0.29, "Au": -1.14, "Zn": 0.2}, "charges_of_unlike_sites_e": {"Au1": -0.88, "Au2": -1.28, "Zn1": 0.29, "Zn2": 0.3, "Zn3": 0.11}, "mean_basin_volumes_Å3": {"Ca": 14.4, "Ag": 21.1, "Au": 27.9, "Zn": 16.2}}, "structure": {"cell": {"a": 4.179, "c": 11.372}, "sites": [["Ca", "2g", 0, 0.5, 0.2539], ["Ag", "1a", 0, 0, 0], ["Au", "1b", 0.5, 0.5, 0], ["Au", "2g", 0, 0.5, 0.6404], ["Zn", "1c", 0.5, 0.5, 0.5], ["Zn", "1d", 0, 0, 0.5], ["Zn", "2g", 0, 0.5, 0.8626]], "relaxed_in": "r²SCAN", "starting_structure": "a calculated one from the Alexandria database"}, "ground_state": {"method": "r²SCAN", "program": "our DFT code", "energy_above_hull_meV_per_atom": 26, "magnetic_order": "none"}, "run_times": {"this_property": ["Our DFT code, r²SCAN single point with Bader charges (10 atoms, 432 k-points): 40 s on 4 vCPUs (AMD EPYC)."]}}